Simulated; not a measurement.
{"pair": "Ag–Bi", "atomic_numbers": [47, 83], "series": ["Short-range repulsion between Ag and another atom", "Short-range repulsion between Bi and another atom"], "about": "The energy of two neutral atoms as they're pushed together, over that of the separate atoms in the same method. It sets how an ion scatters and slows in plasma etching, sputtering and implantation. Each value is that of the lowest electronic state found with the nuclei at rest. A real collision can be too fast to stay in that state, and can eject electrons, and in a solid the neighbours change the last few eV.", "method": "All-electron calculations in PySCF, spin-unrestricted, with scalar relativity (spin-free X2C), Gaussian nuclei, density fitting and no spin–orbit coupling. The basis is Dyall's uncontracted all-electron triple-zeta one, to which we added even-tempered diffuse functions, and d and f functions in its gaps. It has no counterpoise correction. Of the functionals, r²SCAN is the main one, and only ωB97M-V has a term for dispersion.", "search": "At each distance r²SCAN searched the spins and the numbers of filled σ, π, δ and φ orbitals, in the like double-zeta basis, with real orbitals and the symmetry C2v. It moved one electron at a time, tried the neighbouring distances' configurations and orbitals, and tried opposite spins on the two atoms. The other methods ranked up to twelve of its configurations within 2 eV of its lowest, in that basis. Its own lowest few and each of theirs were then run in the triple-zeta basis, where each method gives its lowest. They all start from r²SCAN's orbitals, so they can miss a state that it puts higher or lacks, as where Hartree–Fock would part the two spins further, or slide into another of the same symmetry. No solution's stability was tested, so one may be a saddle point, and too high. For each free atom, up to eight within 2 eV were run in every method. A d-block atom was also run from every high-spin filling of its s and d orbitals, and of their hybrids. Under about 100 eV, Hartree–Fock then made a like search of its own for the pair, and gives the lower of its two results. MP2 and CCSD(T) weren't run on that search's states.", "correlated_methods": "CCSD(T) is unrestricted MP2 in the triple-zeta basis, plus the difference between CCSD(T) and MP2 in the double-zeta one, without its highest empty orbitals. For the pair it's the lowest over the configurations that are lowest in r²SCAN, ωB97M-V or MP2. A run with an amplitude over 0.6 has broken down, and isn't counted, for the pair or for an atom. CCSD(T) also needs the same Hartree–Fock determinant in both bases. So under 100 eV it isn't given where a jump in the difference between their MP2 correlation energies suggests otherwise, as at about 0.2% of points. MP2 and CCSD(T) correlate the outer 32 of the 130 electrons, and are given only at distances where a gap still lies between those and the rest. In MP2 tests of four heavy pairs that freeze shallow shells, that raised the repulsion by up to 4% at 20 to 110 eV, and by up to 16% at a few eV.", "formulas": "ZBL, Kr–C and Molière aren't calculations of this pair. They're the general screened Coulomb formulas that simulators of sputtering and implantation use, with the last two on Firsov's screening length, as in SDTrimSP's manual (Mutzke et al., report IPP 2019-02).", "numerical_checks": "A sample of 89 pairs was searched again, about twice as widely. Atoms with open d shells are the hardest to search, and there is one such atom in 39 of those pairs, and two in 14. Of the sample's 1845 distances, the second search was over 0.05 eV lower at 5 (at worst by 0.08 eV, for Mg–La at 2.2 Å, or 4% of its energy of 2.11 eV), and the first at 4 (at worst by 0.12 eV, for Br–Zr at 2 Å, or 7.1% of its energy of -1.67 eV). At 24 test geometries of 12 pairs, a much finer grid, exact integrals on the same density, and dropping fewer nearly dependent functions each moved r²SCAN's repulsion by at most 0.004 eV, and at most 0.7%.", "lab_check": "This sort of pair hasn't been checked against measurements, which we have only for pairs of noble gases. Pairs of noble gases missed our check against 26 curves of 14 pairs, which were fitted to the scattering of fast beams between 1954 and 1974, and mostly come from one review (Leonas, Sov. Phys. Usp. 15, 266 (1973)). At the middles of those curves, from 0.4 to 78 eV, r²SCAN's closest approach is off by a mean 5.4% (the mark was 5%, the signed mean is +3.7% and the worst 13%), CCSD(T)'s by 5.4% and the ZBL formula's by 9.7%. In its changes between pairs, of a mean 0.61 Å, r²SCAN is off by 21% (the mark was a third), with the right sign in 219 of the 222 over 0.1 Å.", "doubts": ["All the methods lack spin–orbit coupling, which is strong in Bi. In rough tests of six pairs with W, Pt, Pb or Bi (smeared r²SCAN without spin, in the double-zeta basis), it raised the repulsion by 8 to 48% at 2 to 5 eV, and moved it by up to 5% near 35 eV, and by at most 0.6% over 200 eV. So the last few eV are probably too low, and the free atom's spin needn't be the real one's."], "free_atoms_in_r²SCAN": {"Ag": {"spin": 1, "highest_filled_level_eV": -4.94}, "Bi": {"spin": 3, "highest_filled_level_eV": -5.56}}, "energies_eV": [{"distance_Å": 0.4, "r²SCAN": 8585.0, "LDA": 8561.4, "PBE0": 8578.7, "ωB97M-V": 8583.6, "Hartree–Fock": 8596.5, "ZBL": 9329.8, "Kr–C": 8073.3, "Molière": 9804.2}, {"distance_Å": 0.45, "r²SCAN": 6011.3, "LDA": 5991.6, "PBE0": 6006.6, "ωB97M-V": 6010.6, "Hartree–Fock": 6022.5, "ZBL": 6568.5, "Kr–C": 5608.7, "Molière": 7075.1}, {"distance_Å": 0.5, "r²SCAN": 4356.1, "LDA": 4339.0, "PBE0": 4352.6, "ωB97M-V": 4356.0, "Hartree–Fock": 4368.3, "ZBL": 4730.9, "Kr–C": 3985.4, "Molière": 5182.3}, {"distance_Å": 0.6, "r²SCAN": 2455.2, "LDA": 2441.7, "PBE0": 2453.0, "ωB97M-V": 2456.0, "Hartree–Fock": 2466.8, "MP2": 2458.9, "ZBL": 2587.1, "Kr–C": 2122.4, "Molière": 2870.3}, {"distance_Å": 0.7, "r²SCAN": 1426.1, "LDA": 1415.1, "PBE0": 1424.4, "ωB97M-V": 1427.0, "Hartree–Fock": 1437.6, "MP2": 1426.8, "CCSD(T)": 1429.6, "ZBL": 1491.6, "Kr–C": 1191.8, "Molière": 1638.0}, {"distance_Å": 0.8, "r²SCAN": 849.3, "LDA": 841.1, "PBE0": 848.4, "ωB97M-V": 850.3, "Hartree–Fock": 858.9, "MP2": 849.6, "CCSD(T)": 852.0, "ZBL": 894.8, "Kr–C": 694.8, "Molière": 954.8}, {"distance_Å": 0.9, "r²SCAN": 525.2, "LDA": 518.9, "PBE0": 524.6, "ωB97M-V": 526.1, "Hartree–Fock": 533.0, "MP2": 525.5, "CCSD(T)": 527.2, "ZBL": 554.1, "Kr–C": 416.0, "Molière": 565.5}, {"distance_Å": 1.0, "r²SCAN": 334.8, "LDA": 329.7, "PBE0": 334.5, "ωB97M-V": 335.6, "Hartree–Fock": 341.3, "MP2": 334.9, "CCSD(T)": 336.4, "ZBL": 352.4, "Kr–C": 254.0, "Molière": 339.1}, {"distance_Å": 1.1, "r²SCAN": 217.8, "LDA": 213.4, "PBE0": 217.7, "ωB97M-V": 218.5, "Hartree–Fock": 224.0, "MP2": 217.5, "CCSD(T)": 219.1, "ZBL": 229.5, "Kr–C": 157.4, "Molière": 205.4}, {"distance_Å": 1.2, "r²SCAN": 142.2, "LDA": 138.5, "PBE0": 142.1, "ωB97M-V": 142.7, "Hartree–Fock": 147.5, "MP2": 141.7, "CCSD(T)": 142.9, "ZBL": 152.7, "Kr–C": 98.57, "Molière": 125.4}, {"distance_Å": 1.3, "r²SCAN": 92.09, "LDA": 89.24, "PBE0": 92.1, "ωB97M-V": 92.61, "Hartree–Fock": 96.03, "MP2": 91.63, "CCSD(T)": 92.58, "ZBL": 103.6, "Kr–C": 62.28, "Molière": 77.15}, {"distance_Å": 1.4, "r²SCAN": 59.49, "LDA": 57.04, "PBE0": 59.62, "ωB97M-V": 60.09, "Hartree–Fock": 62.93, "MP2": 58.83, "CCSD(T)": 59.75, "ZBL": 71.46, "Kr–C": 39.63, "Molière": 47.74}, {"distance_Å": 1.5, "r²SCAN": 38.06, "LDA": 35.97, "PBE0": 38.25, "ωB97M-V": 38.62, "Hartree–Fock": 41.42, "MP2": 37.38, "CCSD(T)": 38.21, "ZBL": 50.1, "Kr–C": 25.36, "Molière": 29.69}, {"distance_Å": 1.6, "r²SCAN": 24.12, "LDA": 22.29, "PBE0": 24.35, "ωB97M-V": 24.64, "Hartree–Fock": 27.22, "MP2": 23.48, "CCSD(T)": 24.23, "ZBL": 35.62, "Kr–C": 16.31, "Molière": 18.54}, {"distance_Å": 1.8, "r²SCAN": 9.027, "LDA": 7.576, "PBE0": 9.282, "ωB97M-V": 9.449, "Hartree–Fock": 11.74, "MP2": 8.548, "CCSD(T)": 9.117, "ZBL": 18.66, "Kr–C": 6.828, "Molière": 7.318}, {"distance_Å": 2.0, "r²SCAN": 2.534, "LDA": 1.344, "PBE0": 2.77, "ωB97M-V": 2.845, "Hartree–Fock": 4.891, "MP2": 2.251, "CCSD(T)": 2.637, "ZBL": 10.16, "Kr–C": 2.895, "Molière": 2.924}, {"distance_Å": 2.2, "r²SCAN": -0.21, "LDA": -1.202, "PBE0": -0.013, "ωB97M-V": -0.003, "Hartree–Fock": 1.801, "MP2": -0.323, "CCSD(T)": -0.094, "ZBL": 5.688, "Kr–C": 1.24, "Molière": 1.18}, {"distance_Å": 2.4, "r²SCAN": -1.278, "LDA": -2.117, "PBE0": -1.125, "ωB97M-V": -1.155, "Hartree–Fock": 0.426, "MP2": -1.262, "CCSD(T)": -1.155, "ZBL": 3.254, "Kr–C": 0.536, "Molière": 0.48}], "closest_approach": {"about": "The turning point of a head-on collision with that energy in the centre-of-mass frame, by interpolating each method's energies.", "values": [{"energy_eV": 1, "distance_Å": {"r²SCAN": 2.089, "LDA": 2.019, "PBE0": 2.105, "ωB97M-V": 2.108, "Hartree–Fock": 2.29, "MP2": 2.074, "CCSD(T)": 2.097, "ZBL": 2.84, "Kr–C": 2.251, "Molière": 2.237}, "formulas'_errors_in_%_of_r²SCAN's_distance": {"ZBL": 36.0, "Kr–C": 7.8, "Molière": 7.1}, "of_the_methods_but_Hartree–Fock": {"spread_in_%_of_r²SCAN's_distance": 4.3, "against_ZBL": "all stop the atoms closer together"}}, {"energy_eV": 3, "distance_Å": {"r²SCAN": 1.978, "LDA": 1.927, "PBE0": 1.989, "ωB97M-V": 1.993, "Hartree–Fock": 2.104, "MP2": 1.964, "CCSD(T)": 1.983, "ZBL": 2.43, "Kr–C": 1.992, "Molière": 1.994}, "formulas'_errors_in_%_of_r²SCAN's_distance": {"ZBL": 22.8, "Kr–C": 0.7, "Molière": 0.8}, "of_the_methods_but_Hartree–Fock": {"spread_in_%_of_r²SCAN's_distance": 3.3, "against_ZBL": "all stop the atoms closer together"}}, {"energy_eV": 10, "distance_Å": {"r²SCAN": 1.78, "LDA": 1.753, "PBE0": 1.785, "ωB97M-V": 1.789, "Hartree–Fock": 1.838, "MP2": 1.771, "CCSD(T)": 1.782, "ZBL": 2.005, "Kr–C": 1.712, "Molière": 1.733}, "formulas'_errors_in_%_of_r²SCAN's_distance": {"ZBL": 12.6, "Kr–C": -3.8, "Molière": -2.7}, "of_the_methods_but_Hartree–Fock": {"spread_in_%_of_r²SCAN's_distance": 2.0, "against_ZBL": "all stop the atoms closer together"}}, {"energy_eV": 30, "distance_Å": {"r²SCAN": 1.553, "LDA": 1.539, "PBE0": 1.554, "ωB97M-V": 1.557, "Hartree–Fock": 1.577, "MP2": 1.548, "CCSD(T)": 1.554, "ZBL": 1.652, "Kr–C": 1.462, "Molière": 1.498}, "formulas'_errors_in_%_of_r²SCAN's_distance": {"ZBL": 6.4, "Kr–C": -5.8, "Molière": -3.5}, "of_the_methods_but_Hartree–Fock": {"spread_in_%_of_r²SCAN's_distance": 1.2, "against_ZBL": "all stop the atoms closer together"}}, {"energy_eV": 100, "distance_Å": {"r²SCAN": 1.281, "LDA": 1.274, "PBE0": 1.281, "ωB97M-V": 1.282, "Hartree–Fock": 1.291, "MP2": 1.28, "CCSD(T)": 1.282, "ZBL": 1.309, "Kr–C": 1.197, "Molière": 1.246}, "formulas'_errors_in_%_of_r²SCAN's_distance": {"ZBL": 2.2, "Kr–C": -6.6, "Molière": -2.7}, "of_the_methods_but_Hartree–Fock": {"spread_in_%_of_r²SCAN's_distance": 0.6, "against_ZBL": "all stop the atoms closer together"}}, {"energy_eV": 300, "distance_Å": {"r²SCAN": 1.025, "LDA": 1.021, "PBE0": 1.025, "ωB97M-V": 1.026, "Hartree–Fock": 1.03, "MP2": 1.025, "CCSD(T)": 1.026, "ZBL": 1.037, "Kr–C": 0.966, "Molière": 1.024}, "formulas'_errors_in_%_of_r²SCAN's_distance": {"ZBL": 1.1, "Kr–C": -5.8, "Molière": -0.1}, "of_the_methods_but_Hartree–Fock": {"spread_in_%_of_r²SCAN's_distance": 0.5, "against_ZBL": "all stop the atoms closer together"}}, {"energy_eV": 1000, "distance_Å": {"r²SCAN": 0.768, "LDA": 0.766, "PBE0": 0.768, "ωB97M-V": 0.768, "Hartree–Fock": 0.77, "MP2": 0.768, "CCSD(T)": 0.768, "ZBL": 0.778, "Kr–C": 0.732, "Molière": 0.791}, "formulas'_errors_in_%_of_r²SCAN's_distance": {"ZBL": 1.3, "Kr–C": -4.7, "Molière": 3.1}, "of_the_methods_but_Hartree–Fock": {"spread_in_%_of_r²SCAN's_distance": 0.3, "against_ZBL": "all stop the atoms closer together"}}, {"energy_eV": 3000, "distance_Å": {"r²SCAN": 0.564, "LDA": 0.563, "PBE0": 0.564, "ωB97M-V": 0.564, "Hartree–Fock": 0.565, "ZBL": 0.575, "Kr–C": 0.544, "Molière": 0.592}, "formulas'_errors_in_%_of_r²SCAN's_distance": {"ZBL": 1.9, "Kr–C": -3.6, "Molière": 5.0}, "of_the_methods_but_Hartree–Fock": {"spread_in_%_of_r²SCAN's_distance": 0.2, "against_ZBL": "all stop the atoms closer together"}}]}, "momentum_transfer_cross_section": {"about": "The classical scattering integral of 1 − cos θ over the impact area, at that energy in the centre-of-mass frame, by our own quadrature. A calculated curve counts only where it's positive, so the pair's attraction is left out. The nuclear stopping is the energy that the moving atom loses to one at rest, integrated over the impact area, and so is that area times half its loss in a head-on collision. It's for the elements' mean masses, and leaves out electronic stopping.", "values": [{"energy_eV": 100, "area_Å²": {"r²SCAN": 5.84, "LDA": 5.77, "PBE0": 5.84, "ωB97M-V": 5.85, "Hartree–Fock": 5.92, "MP2": 5.82, "CCSD(T)": 5.84, "ZBL": 6.17, "Kr–C": 5.07, "Molière": 5.43}, "formulas'_errors_in_%_of_r²SCAN's_area": {"ZBL": 5.7, "Kr–C": -13.2, "Molière": -7.0}, "nuclear_stopping": {"Ag on Bi": {"energy_in_the_laboratory_eV": 152, "eV_Å²": {"r²SCAN": 397.0, "ZBL": 420.0}}, "Bi on Ag": {"energy_in_the_laboratory_eV": 294, "eV_Å²": {"r²SCAN": 770.0, "ZBL": 814.0}}}}, {"energy_eV": 300, "area_Å²": {"r²SCAN": 3.87, "LDA": 3.84, "PBE0": 3.87, "ωB97M-V": 3.87, "Hartree–Fock": 3.91, "MP2": 3.87, "CCSD(T)": 3.88, "ZBL": 3.94, "Kr–C": 3.38, "Molière": 3.75}, "formulas'_errors_in_%_of_r²SCAN's_area": {"ZBL": 1.7, "Kr–C": -12.6, "Molière": -3.1}, "nuclear_stopping": {"Ag on Bi": {"energy_in_the_laboratory_eV": 455, "eV_Å²": {"r²SCAN": 791.0, "ZBL": 804.0}}, "Bi on Ag": {"energy_in_the_laboratory_eV": 881, "eV_Å²": {"r²SCAN": 1530.0, "ZBL": 1560.0}}}}, {"energy_eV": 1000, "area_Å²": {"r²SCAN": 2.23, "LDA": 2.22, "PBE0": 2.23, "ωB97M-V": 2.23, "Hartree–Fock": 2.24, "MP2": 2.23, "CCSD(T)": 2.23, "ZBL": 2.27, "Kr–C": 2.01, "Molière": 2.32}, "formulas'_errors_in_%_of_r²SCAN's_area": {"ZBL": 2.0, "Kr–C": -9.9, "Molière": 4.0}, "nuclear_stopping": {"Ag on Bi": {"energy_in_the_laboratory_eV": 1516, "eV_Å²": {"r²SCAN": 1520.0, "ZBL": 1550.0}}, "Bi on Ag": {"energy_in_the_laboratory_eV": 2937, "eV_Å²": {"r²SCAN": 2940.0, "ZBL": 3000.0}}}}, {"energy_eV": 3000, "area_Å²": {"r²SCAN": 1.25, "LDA": 1.25, "PBE0": 1.25, "ωB97M-V": 1.25, "Hartree–Fock": 1.26, "ZBL": 1.29, "Kr–C": 1.15, "Molière": 1.36}, "formulas'_errors_in_%_of_r²SCAN's_area": {"ZBL": 2.6, "Kr–C": -8.3, "Molière": 8.6}, "nuclear_stopping": {"Ag on Bi": {"energy_in_the_laboratory_eV": 4548, "eV_Å²": {"r²SCAN": 2560.0, "ZBL": 2630.0}}, "Bi on Ag": {"energy_in_the_laboratory_eV": 8812, "eV_Å²": {"r²SCAN": 4960.0, "ZBL": 5090.0}}}}]}, "electronic_states": {"about": "In r²SCAN. The screening is the energy as a share of the bare nuclei's repulsion. The spin is the excess of electrons with one spin over those with the other, or 2S. Where S² is well over S(S + 1), the determinant mixes several spin states, and its spin needn't be the true ground state's. Other methods' spins are given where their lowest configuration's differs. A dipole is positive if the second atom's end is. The next configuration's energy is over the lowest's, and is given only where one that was run lies within 1 eV. It has to differ in its numbers of σ, π, δ or φ electrons, or of doubly filled orbitals.", "values": [{"distance_Å": 0.4, "screening": 0.0611, "electrons": "46 σ, 52 π, 24 δ, 8 φ", "spin": 0, "S²": 0.0, "highest_filled_level_eV": -3.51, "dipole_D": 2.96, "next_configuration_eV": 0.18, "starts_tried": 11}, {"distance_Å": 0.45, "screening": 0.0482, "electrons": "46 σ, 52 π, 24 δ, 8 φ", "spin": 0, "S²": 0.0, "highest_filled_level_eV": -4.71, "dipole_D": 3.61, "starts_tried": 13}, {"distance_Å": 0.5, "screening": 0.0388, "electrons": "46 σ, 52 π, 24 δ, 8 φ", "spin": 0, "S²": 0.0, "highest_filled_level_eV": -5.2, "dipole_D": 3.21, "starts_tried": 13}, {"distance_Å": 0.6, "screening": 0.0262, "electrons": "46 σ, 53 π, 24 δ, 7 φ", "spin": 2, "S²": 2.03, "highest_filled_level_eV": -2.61, "dipole_D": 2.63, "spin_in_other_methods": {"Hartree–Fock": 4}, "next_configuration_eV": 0.03, "starts_tried": 37}, {"distance_Å": 0.7, "screening": 0.0178, "electrons": "46 σ, 56 π, 24 δ, 4 φ", "spin": 0, "S²": 0.0, "highest_filled_level_eV": -3.95, "dipole_D": 1.49, "starts_tried": 15}, {"distance_Å": 0.8, "screening": 0.0121, "electrons": "46 σ, 56 π, 24 δ, 4 φ", "spin": 0, "S²": 0.0, "highest_filled_level_eV": -5.27, "dipole_D": 1.26, "starts_tried": 7}, {"distance_Å": 0.9, "screening": 0.00841, "electrons": "46 σ, 56 π, 24 δ, 4 φ", "spin": 0, "S²": 0.0, "highest_filled_level_eV": -6.42, "dipole_D": 1.9, "starts_tried": 5}, {"distance_Å": 1.0, "screening": 0.00596, "electrons": "46 σ, 56 π, 24 δ, 4 φ", "spin": 0, "S²": 0.0, "highest_filled_level_eV": -6.41, "dipole_D": 2.2, "starts_tried": 6}, {"distance_Å": 1.1, "screening": 0.00427, "electrons": "46 σ, 56 π, 24 δ, 4 φ", "spin": 0, "S²": 0.0, "highest_filled_level_eV": -6.4, "dipole_D": 1.2, "starts_tried": 9}, {"distance_Å": 1.2, "screening": 0.00304, "electrons": "46 σ, 56 π, 24 δ, 4 φ", "spin": 0, "S²": 0.0, "highest_filled_level_eV": -5.39, "dipole_D": -0.62, "spin_in_other_methods": {"Hartree–Fock": 2}, "next_configuration_eV": 0.18, "starts_tried": 11}, {"distance_Å": 1.3, "screening": 0.00213, "electrons": "47 σ, 55 π, 24 δ, 4 φ", "spin": 2, "S²": 2.01, "highest_filled_level_eV": -4.99, "dipole_D": 0.43, "next_configuration_eV": 0.52, "starts_tried": 11}, {"distance_Å": 1.4, "screening": 0.00148, "electrons": "48 σ, 54 π, 24 δ, 4 φ", "spin": 2, "S²": 2.01, "highest_filled_level_eV": -4.94, "dipole_D": 0.58, "next_configuration_eV": 0.21, "starts_tried": 12}, {"distance_Å": 1.5, "screening": 0.00102, "electrons": "48 σ, 54 π, 24 δ, 4 φ", "spin": 2, "S²": 2.01, "highest_filled_level_eV": -5.18, "dipole_D": 0.13, "next_configuration_eV": 0.72, "starts_tried": 11}, {"distance_Å": 1.6, "screening": 0.000687, "electrons": "48 σ, 54 π, 24 δ, 4 φ", "spin": 2, "S²": 2.01, "highest_filled_level_eV": -5.36, "dipole_D": -0.26, "starts_tried": 13}, {"distance_Å": 1.8, "screening": 0.000289, "electrons": "48 σ, 54 π, 24 δ, 4 φ", "spin": 2, "S²": 2.01, "highest_filled_level_eV": -5.29, "dipole_D": -0.86, "starts_tried": 14}, {"distance_Å": 2.0, "screening": 9.02e-05, "electrons": "48 σ, 54 π, 24 δ, 4 φ", "spin": 2, "S²": 2.01, "highest_filled_level_eV": -5.19, "dipole_D": -1.23, "starts_tried": 14}, {"distance_Å": 2.2, "screening": -8.22e-06, "electrons": "48 σ, 54 π, 24 δ, 4 φ", "spin": 2, "S²": 2.01, "highest_filled_level_eV": -5.15, "dipole_D": -1.42, "starts_tried": 15}, {"distance_Å": 2.4, "screening": -5.46e-05, "electrons": "48 σ, 54 π, 24 δ, 4 φ", "spin": 2, "S²": 2.01, "highest_filled_level_eV": -5.14, "dipole_D": -1.49, "starts_tried": 15}]}, "convergence_with_the_basis": [{"distance_Å": 0.6, "r²SCAN_eV": {"double_zeta": 2487.0, "triple_zeta": 2455.2, "quadruple_zeta": 2441.9}, "triple_over_quadruple_in_%": 0.5}, {"distance_Å": 1.0, "r²SCAN_eV": {"double_zeta": 342.3, "triple_zeta": 334.8, "quadruple_zeta": 333.1}, "triple_over_quadruple_in_%": 0.5}, {"distance_Å": 1.6, "r²SCAN_eV": {"double_zeta": 24.62, "triple_zeta": 24.12, "quadruple_zeta": 24.0}, "triple_over_quadruple_in_%": 0.5}, {"distance_Å": 2.0, "r²SCAN_eV": {"double_zeta": 2.64, "triple_zeta": 2.534, "quadruple_zeta": 2.493}, "triple_over_quadruple_in_%": 1.7}], "against_VASP": {"about": "How close VASP's PAW files can come. These are other runs than those above: r²SCAN without spin and with Fermi smearing of 0.3 eV, for the pair and its atoms, so that both codes treat spin and occupations alike. The values are free energies. VASP had its PBE-made files, a cubic box of 11 Å and the stated cutoff. Its error is against PySCF with all electrons, and includes those of its frozen cores, its overlapping spheres, its cutoff and its box, and that of PySCF's basis. The box's reached 3.5% in tests with Cs, at 3 eV. VASP's error is given as a percentage only where the all-electron repulsion is over 3 eV. A null is a run that didn't converge or finish, as VASP's may not where its spheres overlap far.", "values": [{"distance_Å": 1.1, "all_electrons_eV": 217.1, "VASP_eV": {"Ag and Bi at 400 eV": 40.84, "Ag_pv and Bi_d at 400 eV": 124.5, "Ag_sv_GW and Bi_sv_GW at 900 eV": 224.1}, "error_in_%": {"Ag and Bi at 400 eV": -81.2, "Ag_pv and Bi_d at 400 eV": -42.6, "Ag_sv_GW and Bi_sv_GW at 900 eV": 3.2}}, {"distance_Å": 1.2, "all_electrons_eV": 141.2, "VASP_eV": {"Ag and Bi at 400 eV": 30.16, "Ag_pv and Bi_d at 400 eV": 84.32, "Ag_sv_GW and Bi_sv_GW at 900 eV": 142.7}, "error_in_%": {"Ag and Bi at 400 eV": -78.6, "Ag_pv and Bi_d at 400 eV": -40.3, "Ag_sv_GW and Bi_sv_GW at 900 eV": 1.1}}, {"distance_Å": 1.3, "all_electrons_eV": 91.16, "VASP_eV": {"Ag and Bi at 400 eV": 23.59, "Ag_pv and Bi_d at 400 eV": 59.51, "Ag_sv_GW and Bi_sv_GW at 900 eV": 92.57}, "error_in_%": {"Ag and Bi at 400 eV": -74.1, "Ag_pv and Bi_d at 400 eV": -34.7, "Ag_sv_GW and Bi_sv_GW at 900 eV": 1.5}}, {"distance_Å": 1.4, "all_electrons_eV": 58.62, "VASP_eV": {"Ag and Bi at 400 eV": 19.13, "Ag_pv and Bi_d at 400 eV": 42.83, "Ag_sv_GW and Bi_sv_GW at 900 eV": 59.98}, "error_in_%": {"Ag and Bi at 400 eV": -67.4, "Ag_pv and Bi_d at 400 eV": -26.9, "Ag_sv_GW and Bi_sv_GW at 900 eV": 2.3}}, {"distance_Å": 1.5, "all_electrons_eV": 37.38, "VASP_eV": {"Ag and Bi at 400 eV": 15.51, "Ag_pv and Bi_d at 400 eV": 30.53, "Ag_sv_GW and Bi_sv_GW at 900 eV": 38.27}, "error_in_%": {"Ag and Bi at 400 eV": -58.5, "Ag_pv and Bi_d at 400 eV": -18.3, "Ag_sv_GW and Bi_sv_GW at 900 eV": 2.4}}, {"distance_Å": 1.6, "all_electrons_eV": 23.48, "VASP_eV": {"Ag and Bi at 400 eV": 12.07, "Ag_pv and Bi_d at 400 eV": 21.05, "Ag_sv_GW and Bi_sv_GW at 900 eV": 23.91}, "error_in_%": {"Ag and Bi at 400 eV": -48.6, "Ag_pv and Bi_d at 400 eV": -10.4, "Ag_sv_GW and Bi_sv_GW at 900 eV": 1.8}}, {"distance_Å": 1.8, "all_electrons_eV": 8.411, "VASP_eV": {"Ag and Bi at 400 eV": 5.78, "Ag_pv and Bi_d at 400 eV": 8.415, "Ag_sv_GW and Bi_sv_GW at 900 eV": 8.502}, "error_in_%": {"Ag and Bi at 400 eV": -31.3, "Ag_pv and Bi_d at 400 eV": 0.0, "Ag_sv_GW and Bi_sv_GW at 900 eV": 1.1}}, {"distance_Å": 2.0, "all_electrons_eV": 1.947, "VASP_eV": {"Ag and Bi at 400 eV": 1.467, "Ag_pv and Bi_d at 400 eV": 2.03, "Ag_sv_GW and Bi_sv_GW at 900 eV": 1.962}}, {"distance_Å": 2.2, "all_electrons_eV": -0.754, "VASP_eV": {"Ag and Bi at 400 eV": -0.83, "Ag_pv and Bi_d at 400 eV": -0.728, "Ag_sv_GW and Bi_sv_GW at 900 eV": -0.755}}, {"distance_Å": 2.4, "all_electrons_eV": -1.776, "VASP_eV": {"Ag and Bi at 400 eV": -1.794, "Ag_pv and Bi_d at 400 eV": -1.764, "Ag_sv_GW and Bi_sv_GW at 900 eV": -1.776}}]}, "notes_on_the_results": {"doubts": ["CCSD(T) gave no result at 0.6 Å, as it or its Hartree–Fock run didn't converge, or its frozen orbitals had no gap above them in the smaller basis."]}, "run_times": ["a free atom's levels in PySCF, in r²SCAN and then Hartree–Fock, to choose its frozen core, 2 runs (1 atoms): 4 to 11 s each on 16 vCPUs (AMD EPYC, Intel Xeon).", "all-electron runs of a free atom in PySCF: a search of its configurations in r²SCAN, and then LDA, PBE0, ωB97M-V, Hartree–Fock, MP2 and CCSD(T), 2 runs (1 atoms): 75 to 89 s each on 16 vCPUs (AMD EPYC).", "all-electron runs of the pair at each distance in PySCF: a search of its configurations in r²SCAN, and then LDA, PBE0, ωB97M-V, Hartree–Fock, MP2 and CCSD(T) (2 atoms): 7,367 s on 32 vCPUs (AMD EPYC).", "a search of the pair's configurations, in all-electron Hartree–Fock in PySCF (2 atoms): 1,849 s on 32 vCPUs (AMD EPYC).", "all-electron runs of a free atom in PySCF, from each high-spin filling of its s and d orbitals: r²SCAN, LDA, PBE0, ωB97M-V, Hartree–Fock, MP2 and CCSD(T) (1 atoms): 29 s on 16 vCPUs (AMD EPYC).", "all-electron r²SCAN single points without spin in PySCF, of the pair and its atoms (2 atoms): 378 s on 16 vCPUs (AMD EPYC)."]}